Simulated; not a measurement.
{"reaction": "GaH3(py) → GaH3 + pyridine", "what": "Loss of py from trihydrido(pyridine)gallium as a neutral molecule, in the gas", "ligands": {"py": "pyridine"}, "about": "Each species is calculated as one uncharged molecule in vacuum, in its lowest form found, whatever its form in a real solid, liquid or vapour. Molecules are chosen to fill series, and some have never been made.", "series": ["Loss of py from MH3(py) as a neutral molecule, in the gas", "Loss of L from GaH3L as a neutral molecule, in the gas", "Loss of py from Ga(py)Z3 as a neutral molecule, in the gas"], "method": {"program": "The DFT code, in Gaussian basis sets, with all electrons and scalar relativity (X2C).", "structures": "Shapes, conformers and spins were searched with the learned potential OrbMol-v2. The lowest few of each spin were then relaxed in PBE0-D3(BJ), which also gave the harmonic vibrations. That used x2c-TZVPPall on C and H, and the energies' basis on other atoms.", "energies": "Single points on those structures, each with a search for lower electronic states, in x2c-TZVPPall (quadruple zeta from K on) with added diffuse functions, and with no counterpoise correction. Open shells are unrestricted, and so is a singlet where that lowers it. Each species has the spin that is lowest in ωB97M-V, which is the main method. ωB97M(2) is a double hybrid.", "CCSD(T)": "On restricted Hartree–Fock orbitals, in x2c-TZVPPall, plus MP2's change on going to x2c-QZVPPall with added diffuse functions. Hf to Hg instead have cc-pwCVTZ-PP and cc-pwCVQZ-PP, with core potentials. The valence is correlated, with any shells just under it, and the rest is frozen. It isn't extrapolated to a complete basis.", "thermal_terms": "An ideal gas at 1 bar, of rigid rotors with PBE0-D3(BJ)'s unscaled harmonic vibrations. The entropy of modes under about 100 cm⁻¹ is damped by Grimme's formula. Only one conformer counts, so entropies and free energies of floppy molecules are rough. All the methods share these terms, and the spin–orbit shift.", "charges_and_bond_orders": "Intrinsic charges and spin populations come from the DFT code's own form of intrinsic atomic orbitals, and bond orders are Wiberg–Mayer indices in similar orbitals.", "spin_orbit_coupling": "Only degenerate radicals' first-order lowering is counted, from their PBE0 orbitals, or for a free atom from the DFT code's built-in PBE atom."}, "check_against_measurements": "On 25 measured binding enthalpies of neutral ligands (mostly CO on transition metals, and amines and ethers on group 13), ωB97M-V is off by a mean of 13 kJ/mol (12%), and misses the marks that were set beforehand. Its changes between like molecules are 52% off, and 23 of the 27 clear ones have the right sign. The other methods' mean errors are PBE0-D3(BJ) 14% (a miss), r²SCAN-D4 17% (a miss), ωB97M(2) 27% (a miss), CCSD(T) 9.9% on 18. CCSD(T)'s leaves out 2 cases with a free Cu atom or opposed spins, withheld by a rule made after this check showed that such values can be far off.", "check_of_the_search": "Of 139 random reactions that were searched again, with 2.5 times the effort and other random starts, 0 of 263 species and 2 of 32 saddles came out over 4 kJ/mol lower. The largest fall in a barrier was 41 kJ/mol (13%). The reaction enthalpies moved by a mean of 0.1 kJ/mol (0.04%). That leaves out 1 whose repeat hadn't ended.", "products_less_reactants": {"enthalpy_at_298_K_kJ_per_mol": {"ωB97M-V": 91.3, "PBE0-D3(BJ)": 94.8, "r²SCAN-D4": 99.9, "ωB97M(2)": 96.6, "CCSD(T)": 97.0}, "agreement": "The 5 values agree on its sign. They span 9 kJ/mol, or 9% of ωB97M-V's.", "its_parts_kJ_per_mol": {"ωB97M-V electronic energy": 99.3, "spin–orbit shift": 0.0, "PBE0-D3(BJ) zero-point energy": -9.5, "heating to 298 K": 1.5}, "PBE0-D3(BJ)_entropy_at_298_K_J_per_mol_K": 137, "ωB97M-V_Gibbs_energy_at_1_bar_kJ_per_mol": {"298 K": 50, "500 K": 21, "700 K": -7}, "D3(BJ)_dispersion's_part_of_PBE0's_value_kJ_per_mol": 8.9}, "the_broken_bond_in_PBE0-D3(BJ)": {"ligand": "py", "distances_Å": {"Ga–N": 2.117}, "bond_order": 0.45, "relaxed_force_constant_N_per_m": 94, "ligand's_intrinsic_charge_e": 0.27, "ligand's_Bader_charge_e": 0.1, "electronic_energy_to_part_the_unrelaxed_fragments_kJ_per_mol": 120, "their_relaxation_afterwards_kJ_per_mol": {"the rest": -16, "the ligand": -1}}, "ceilings_on_the_rate": {"method": "A rough ceiling, as no path was searched: the equilibrium constant, times the rate at which the two products would rejoin if every collision of hard spheres 5 Å across did so, and at most kT/h. A barrier to rejoining, a change of spin or the need to line up makes the real rate lower, perhaps by powers of ten. It's the forward rate alone, in the high-pressure limit, so a small molecule at a reactor's pressure can be far slower, and a surface far faster. The rates aren't checked against measurements, and an error of 10 kJ/mol changes one 8-fold at 300 °C. The methods share their entropies, whose error can be tenfold too, and isn't in the spread.", "200 °C": {"log10_of_the_rate_per_s": {"ωB97M-V": 7.0, "PBE0-D3(BJ)": 6.6, "r²SCAN-D4": 6.0, "ωB97M(2)": 6.4, "CCSD(T)": 6.4}, "spread_across_methods_in_powers_of_ten": 1.0, "in_ωB97M-V": {"set_by": "the products' parting", "ΔH_kJ_per_mol": 89, "log10_of_the_prefactor_of_exp(−ΔH/RT)_per_s": 16.9}}, "300 °C": {"log10_of_the_rate_per_s": {"ωB97M-V": 8.7, "PBE0-D3(BJ)": 8.4, "r²SCAN-D4": 7.9, "ωB97M(2)": 8.3, "CCSD(T)": 8.2}, "spread_across_methods_in_powers_of_ten": 0.8, "in_ωB97M-V": {"set_by": "the products' parting", "ΔH_kJ_per_mol": 88, "log10_of_the_prefactor_of_exp(−ΔH/RT)_per_s": 16.8}}, "400 °C": {"log10_of_the_rate_per_s": {"ωB97M-V": 9.9, "PBE0-D3(BJ)": 9.7, "r²SCAN-D4": 9.3, "ωB97M(2)": 9.5, "CCSD(T)": 9.5}, "spread_across_methods_in_powers_of_ten": 0.7, "in_ωB97M-V": {"set_by": "the products' parting", "ΔH_kJ_per_mol": 87, "log10_of_the_prefactor_of_exp(−ΔH/RT)_per_s": 16.7}}}, "species": [{"species": "GaH3(py)", "name": "trihydrido(pyridine)gallium", "formula": "C5H8GaN", "spin": "singlet", "starts_relaxed": {"by the learned potential": 32, "by DFT, until clearly higher": 1}, "in_PBE0-D3(BJ)": {"bonds_to_the_centre": [{"ligand": "H", "count": 3, "distances_Å": {"Ga–H": 1.569}, "bond_order": 0.94, "relaxed_force_constant_N_per_m": 209, "ligand's_intrinsic_charge_e": -0.19}, {"ligand": "py", "count": 1, "distances_Å": {"Ga–N": 2.117}, "bond_order": 0.45, "relaxed_force_constant_N_per_m": 94, "ligand's_intrinsic_charge_e": 0.27}], "angles_degrees": {"H–Ga–H": [117, 118], "H–Ga–N": [98, 99]}, "centre's_charge_e": {"intrinsic": 0.28, "Bader": 1.21}, "dipole_moment_D": 6.55, "highest_filled_level_eV": -7.21, "orbital_gap_eV": 5.27, "zero_point_energy_kJ_per_mol": 293.0, "entropy_at_298_K_J_per_mol_K": 362, "strongest_harmonic_infrared_bands_[cm⁻¹,km/mol]": [[523, 58], [718, 58], [754, 560], [1909, 593], [1931, 64]], "atoms_Å": "Ga 0.000 0.000 0.000; H -0.221 -0.372 -1.508; H 1.370 0.644 0.404; H -0.729 -0.856 1.091; C -1.369 2.405 1.186; C -2.152 3.539 1.272; C -2.805 3.984 0.134; C -2.651 3.278 -1.047; C -1.848 2.152 -1.048; N -1.223 1.727 0.048; H -0.837 2.012 2.044; H -2.245 4.060 2.216; H -3.427 4.871 0.168; H -3.142 3.589 -1.959; H -1.688 1.557 -1.939"}}, {"species": "GaH3", "name": "gallium trihydride", "formula": "H3Ga", "spin": "singlet", "starts_relaxed": {"by the learned potential": 16, "by DFT, until clearly higher": 3}, "in_PBE0-D3(BJ)": {"bonds_to_the_centre": [{"ligand": "H", "count": 3, "distances_Å": {"Ga–H": 1.554}, "bond_order": 0.95, "relaxed_force_constant_N_per_m": 228, "ligand's_intrinsic_charge_e": -0.16}], "angles_degrees": {"H–Ga–H": [120]}, "centre's_charge_e": {"intrinsic": 0.47, "Bader": 1.18}, "dipole_moment_D": 0.0, "highest_filled_level_eV": -8.59, "orbital_gap_eV": 6.77, "zero_point_energy_kJ_per_mol": 49.2, "entropy_at_298_K_J_per_mol_K": 218, "strongest_harmonic_infrared_bands_[cm⁻¹,km/mol]": [[732, 157], [766, 275], [1989, 496]], "atoms_Å": "Ga 0.000 0.000 0.000; H 0.301 0.939 -1.200; H 1.107 -0.299 1.048; H -1.408 -0.639 0.152"}}, {"species": "pyridine", "name": "pyridine", "formula": "C5H5N", "smiles": "c1ccncc1", "spin": "singlet"}], "run_times": ["search over shapes, conformers and spins, with the learned potential OrbMol-v2, 3 runs (4 to 15 atoms): 12 to 75 s each on 4 vCPUs (AMD EPYC).", "PBE0-D3(BJ) relaxations and vibrations, in the DFT code (15 atoms): 108 s on 8 vCPUs (AMD EPYC).", "single points in four functionals, with PBE0's charges and bond orders, in the DFT code (15 atoms): 100 s on 8 vCPUs (Intel Xeon).", "PBE0-D3(BJ) relaxations and vibrations, in the DFT code, 2 runs (4 to 11 atoms): 23 to 41 s each on 4 vCPUs (AMD EPYC).", "single points in four functionals, with PBE0's charges and bond orders, in the DFT code, 2 runs (4 to 11 atoms): 22 to 44 s each on 4 vCPUs (AMD EPYC).", "CCSD(T) in a triple-zeta basis, and MP2 in a quadruple-zeta one, in the DFT code, 2 runs (11 to 15 atoms): 17 to 131 s each on 16 vCPUs (AMD EPYC).", "CCSD(T) in a triple-zeta basis, and MP2 in a quadruple-zeta one, in the DFT code (4 atoms): 6 s on 4 vCPUs (AMD EPYC).", "PBE0-D3(BJ) single points of the two unrelaxed fragments, in the DFT code (4 atoms): 9 s on 4 vCPUs (AMD EPYC)."]}